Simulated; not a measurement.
{"formula": "C15H13F", "space_group": "Cc", "property": "doping limits", "method": {"name": "r²SCAN+rVV10 supercells of the charged native defects, at one k-point, corrected for their size, and set against HSE06's band edges", "program": "VASP 6.6.1, with our DFT code for the band edges and the permittivity, and pydefect 0.10.1 for the correction", "known_error": "Where two crystals' limits differed by 0.75 eV or more, the one with the lower value had reached the higher measured carrier density in 26 of 26 p-type pairs, mostly against three oxides, and 36 of 47 n-type ones, and in wide gaps the limits can be too hopeful by 0.7 eV or more."}, "notes": ["A limit is the Fermi level at which the first of these native defects costs nothing, and says nothing of whether a dopant dissolves or is shallow. The growth may be as rich in F as the element is at 0 K, and isn't limited by the hot gas.", "The remaining notes are on the crystal's structure and ground state.", "In a crystal of molecules, the gap in r²SCAN+rVV10 was typically 35 to 45% narrower than by G₀W₀ in our tests."], "structure": {"cell": {"a": 7.68, "b": 17.236, "c": 8.01, "beta": 92.86}, "sites": [["C", "4a", 0, 0.0322, 0], ["C", "4a", 0.0069, 0.2703, 0.5576], ["C", "4a", 0.0523, 0.0901, 0.1128], ["C", "4a", 0.1819, 0.2661, 0.5575], ["C", "4a", 0.2371, 0.1378, 0.7001], ["C", "4a", 0.2416, 0.3942, 0.4235], ["C", "4a", 0.2718, 0.1904, 0.5732], ["C", "4a", 0.291, 0.3361, 0.5386], ["C", "4a", 0.3241, 0.0671, 0.7116], ["C", "4a", 0.3456, 0.4591, 0.4036], ["C", "4a", 0.3718, 0.291, 0.0524], ["C", "4a", 0.3987, 0.1708, 0.4608], ["C", "4a", 0.4499, 0.3443, 0.6307], ["C", "4a", 0.4456, 0.0472, 0.596], ["C", "4a", 0.4832, 0.0997, 0.4706], ["H", "4a", 0.0118, 0.5084, 0.1038], ["H", "4a", 0.0791, 0.4145, 0.8805], ["H", "4a", 0.0804, 0.0188, 0.4859], ["H", "4a", 0.1743, 0.0848, 0.1859], ["H", "4a", 0.1223, 0.3877, 0.3472], ["H", "4a", 0.1433, 0.1525, 0.792], ["H", "4a", 0.2793, 0.2795, 0.9469], ["H", "4a", 0.2969, 0.2904, 0.1651], ["H", "4a", 0.2977, 0.028, 0.813], ["H", "4a", 0.3077, 0.5024, 0.3105], ["H", "4a", 0.4306, 0.212, 0.3648], ["H", "4a", 0.4273, 0.3485, 0.0385], ["H", "4a", 0.4933, 0.2989, 0.717], ["F", "4a", 0.4316, 0.1583, 0.058]], "relaxed_in": "r²SCAN+rVV10", "starting_structure": "a measured one from the Crystallography Open Database"}, "values": {"host_band_gap_eV": 4.23, "p_type_limit_above_valence_band_eV": null, "n_type_limit_below_conduction_band_eV": null, "growth_for_these_limits": "the only one that competing phases leave"}, "ground_state": {"method": "r²SCAN+rVV10", "program": "our DFT code", "energy_above_hull_meV_per_atom": 170, "magnetic_order": "none"}, "notes_on_the_results": {"notes": ["The limits are from vacancies of C, H and F; interstitial C, H and F; the antisites C on H, C on F, H on C, H on F, F on C and F on H. Of the sites of C and H, only three each were calculated. Net charges are in brackets, with any spin. The elements' usual charges are no guide here, so each is taken with its electrons paired at growing charges of both signs, up to one that is too great for it, and beyond 4 only as far as its ions' full charges lead. Unpaired electrons are tried where one of those states has a level for them. A listed state needn't be the defect's stable one anywhere in the gap, and at a high charge may include carriers that the host traps beside it. A defect that rebuilds its bonds in a way that wasn't calculated may cost less, which would make a limit too hopeful. The supercell has 116 atoms, and its images lie 9.4 Å apart. There, at one mean-value k-point, away from Γ, VASP relaxed 220 defect structures with PBEsol, and then, with r²SCAN+rVV10, each defect's best at each charge that it held. A relaxation stops, often at its first step in the second functional, once it is predicted to gain under 4 meV more in the first or 8 meV in the second, and that gain is counted. One that runs out of steps may have up to 50 meV left. The size correction (after Kumagai and Oba) uses a static permittivity of 2.8 to 3.3 by axis.", "Aligned by the mean electrostatic potential, HSE06's valence-band top lies 0.38 eV below r²SCAN+rVV10's, and its conduction-band bottom 0.39 eV above r²SCAN+rVV10's, whose gap is 3.45 eV with the supercell's settings. HSE06 can make a gap this wide too narrow, and both limits too hopeful. In our tests the limits were up to 0.7 eV too hopeful in main-group oxides and nitrides, and the gaps fell shortest in salts, while those of titanates and a tantalate were about right. The chemical potentials are bounded by the crystal's competing phases, calculated in our DFT code with r²SCAN+rVV10 at 0 K, and by H₂ at 1000 K and 1 bar, with free energies from CODATA and the NIST-JANAF tables. Any lower form of its own formula is ignored. These energies put the crystal 170 meV per atom above its competing phases of other formulas, so it is taken as level with them, which narrows the chemical potentials' range or fixes them. No growth is in equilibrium with so unstable a crystal. Its own atoms' chemical potentials are on average 0.17 eV higher than those that are used, and one element's may be many times that, which could shift a limit either way.", "p-type limit: not settled, since the atoms didn't settle around one form of H on C (+), which might pin first. The structures that did settle put it at −0.13 eV or more, counted from the valence-band top into the gap. Only with the Fermi level at that value would interstitial H (+) cost nothing. This is with chemical potentials, counted from the elements at 0 K, of 0.00 eV for C, −0.32 eV for H and −3.03 eV for F, in equilibrium with elemental C, solid CH₄ from the Materials Project and solid HF from our own calculations. By these energies the crystal can't form from H₂ at 1000 K and 1 bar (−0.71 eV for H).", "In that growth, with the Fermi level at the valence-band top, the formation energies, in the order in which the donors would pin it, are 0.13 eV for interstitial H (+), 0.98 eV for the C vacancy (+, spin 1/2), 1.27 eV for H on C (+), 1.37 eV for the H vacancy (+), 1.86 eV for interstitial F (+), 4.09 eV for interstitial C (2+), 4.33 eV for F on C (2+, spin 1/2), 6.64 eV for F on C (3+), 2.81 eV for interstitial C (+, spin 1/2), 2.99 eV for C on H (+) and 5.89 eV for F on C (+). Where a defect costs more at a greater charge, by these energies it never takes that charge with the Fermi level in the gap. For a lower form of interstitial C (2+), a lower form of interstitial F (+), C on H (3+), C on F (+) and a lower form of F on C (+) there is only a rough estimate from PBEsol, by which each would pin the Fermi level later. Interstitial H (+) has 1 C at 1.11 Å.", "n-type limit: not settled, since the whole cell rearranged around C on F (−), which might pin first. The structures that did settle put it at 0.50 eV or more, counted from the conduction-band bottom into the gap. With the Fermi level at that value, interstitial H (−) costs nothing. This is in the same growth.", "In that growth, with the Fermi level at the conduction-band bottom, the formation energies, in the order in which the acceptors would pin it, are −0.50 eV for interstitial H (−), −0.25 eV for interstitial F (−), −0.15 eV for the H vacancy (−), 0.75 eV for the F vacancy (−), 0.86 eV for H on C (−), 1.48 eV for F on C (−), 3.57 eV for interstitial C (2−), 3.73 eV for C on F (2−, spin 1/2), 6.37 eV for C on F (3−), 4.37 eV for the C vacancy (2−), 2.20 eV for interstitial C (−, spin 1/2), 2.50 eV for the C vacancy (−, spin 1/2), 5.68 eV for C on H (2−, spin 1/2) and 3.67 eV for C on H (−). Where a defect costs more at a greater charge, by these energies it never takes that charge with the Fermi level in the gap. For a lower form of interstitial C (2−), a lower form of C on H (−), C on H (3−), a lower form of F on C (−), F on C (3−) and F on H (2−) there is only a rough estimate from PBEsol, by which each would pin the Fermi level later. Interstitial H (−) has 1 C at 1.10 Å.", "The C vacancy (2+), the H vacancy (3+), the H vacancy (2+), the F vacancy (+), interstitial C (4+), interstitial C (3+), interstitial H (3+), interstitial H (2+), interstitial F (3+), interstitial F (2+), C on F (3+), H on C (3+), H on C (2+), H on F (2+), H on F (+), F on H (2+) and F on H (+) are left out, since each doesn't hold that charge here, and takes electrons from the valence band or from distant atoms. The C vacancy (4−), the C vacancy (3−), the H vacancy (3−), the H vacancy (2−), the F vacancy (3−), the F vacancy (2−), interstitial C (4−), interstitial C (3−), interstitial H (3−), interstitial H (2−), interstitial F (3−), interstitial F (2−), C on H (5−), C on H (4−), H on C (3−), H on C (2−), H on F (2−), H on F (−), F on H (4−) and F on H (3−) are left out, since each doesn't hold that charge here, and gives electrons to the conduction band or to distant atoms. Whether a defect holds a charge was tested only in PBEsol or r²SCAN, so a state that is left out might be held with the Fermi level between r²SCAN's band edge and HSE06's. A hole or an electron in a wide orbital that is made of a band's own states is taken to move with that band's edge from r²SCAN to HSE06. The formation energies above include that change, which is 0.38 eV for the C vacancy (+, spin 1/2), 0.77 eV for the H vacancy (+), 0.78 eV for the C vacancy (2−), 0.78 eV for interstitial C (2−), 0.78 eV for C on H (2−, spin 1/2) and 0.78 eV for C on F (3−).", "The remaining notes are on the crystal's structure and ground state.", "Its volume ends 6% smaller than in the measured structure from which it began. The calculation leaves out thermal and zero-point expansion."]}, "run_times": {"this_property": ["Our DFT code, r²SCAN single point, 2 runs (58 atoms): 8 s (3×3×3 k-mesh) and 33 s (90 k-points) on 16 vCPUs.", "Our DFT code, r²SCAN single point with band energies, 3 runs (58 atoms): from 10 s (36 k-points, bands at 4 k-points) to 32 s (3×3×3 k-mesh, bands at 65 k-points) on 16 vCPUs (AMD EPYC), summing to 56 s.", "Our DFT code, HSE06 single point with band energies (58 atoms, 12 k-points, bands at 2 k-points): 2.3 min on 16 vCPUs (AMD EPYC).", "Our DFT code, r²SCAN DFPT Γ-point phonons, permittivity and Born charges with their ground state (58 atoms, 3×3×3 k-mesh, further k-points of its own for the field's response): 3.0 min on 16 vCPUs (AMD EPYC).", "pydefect, finite-size charge corrections, 247 runs: 2 to 5 s each on 4 vCPUs, summing to 9.1 min.", "Our DFT code, r²SCAN DFPT permittivity and Born charges with their ground state (58 atoms, 3×3×3 k-mesh, further k-points of its own for the field's response): 17 s on 16 vCPUs (AMD EPYC).", "Our DFT code, RPA@r²SCAN dielectric matrix at one q-point with its ground state (58 atoms, 1 k-point, 2,209 empty bands, 100 eV screening cutoff): 1.8 min on 16 vCPUs (Intel Xeon).", "Our DFT code, DD-RSH-CAM single point (58 atoms, 12 k-points): 4.5 min on 16 vCPUs (Intel Xeon).", "Our DFT code, DD-RSH-CAM's screened stand-in single point with band energies (58 atoms, 12 k-points, bands at 2 k-points): 2.6 min on 16 vCPUs (AMD EPYC).", "Its runs, timed or not, include those on the perfect crystal, and any on an element, but not those behind its hull of competing phases."]}}